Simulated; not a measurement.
{"formula": "Sc3RhC4", "space_group": "C2/m", "property": "surface energy and work function", "of": {"face": "(1 1 0)", "termination": "C, with Sc at 0.70 Å, C at 0.81 Å and Rh at 0.90 Å beneath it as cut"}, "method": {"name": "r²SCAN on a slab", "program": "dft", "known_error": "In our r²SCAN tests, work functions were 0.2 eV too low on average and up to 0.7 (37 faces of 16 crystals), and five elements' mean surface energies within 21% of measurement; compounds' are untested."}, "notes": ["The surface stress is rough: in our test on one face of a metal, it went from 0.8 to 1.9 N/m with the mesh and the thickness.", "The cut breaks 21.3 Sc–C (2.38 to 2.46 Å), 18.7 Sc–Sc (3.17 to 3.39 Å), 10.7 Sc–Rh (2.80 Å), 5.3 Rh–C (2.20 Å) and 2.7 Rh–Rh (3.11 Å) bonds per nm², for the two new faces together.", "The slab is bare and stoichiometric. A learned potential (PET-OMat) chose its cut and starting positions, from which r²SCAN relaxed it. A reconstruction may have been missed, and no other thickness was tried."], "structure": {"cell": {"a": 5.606, "b": 12.25, "c": 5.605, "beta": 105.58}, "sites": [["Sc", "4g", 0, 0.1886, 0], ["Sc", "4h", 0, 0.3103, 0.5], ["Sc", "4i", 0.2399, 0, 0.7605], ["Rh", "4i", 0.2705, 0, 0.2708], ["C", "8j", 0.0785, 0.1286, 0.418], ["C", "8j", 0.0817, 0.3708, 0.9216]], "relaxed_in": "r²SCAN", "starting_structure": "a measured one from the Crystallography Open Database", "slab": {"atoms": 48, "thickness_A": 14.8, "surface_cell": {"a": 5.61, "b": 6.74, "gamma": 96.4}}}, "values": {"surface_energy_J_per_m2": 1.56, "work_function_eV": 3.53, "tensile_surface_stress_averaged_over_directions_N_per_m": 1.1, "outer_atoms_move_out_from_slab_middle_A": {"C": -0.36}}, "ground_state": {"method": "r²SCAN", "program": "dft", "energy_above_hull_meV_per_atom": 0, "magnetic_order": "none"}, "notes_on_the_results": {"notes": ["Another cut of this face gives 1.56 J/m²."]}, "run_times": {"this_property": ["The learned potential PET-OMat, first guess at the structure, which DFT may not use (16 atoms): 8 s on 4 vCPUs (Intel Xeon).", "The learned potential PET-OMat, screening and relaxations of candidate slabs, 3 runs (at most 112 atoms): from 54 s (1 face) to 8.3 min (15 faces) on 16 vCPUs (AMD EPYC), summing to 10 min.", "r²SCAN relaxation in a fixed cell, 2 runs (cell with vacuum): 56 s (48 atoms, 42 k-points, 7 steps) and 63 s (32 atoms, 49 k-points, 6 steps) on 16 vCPUs.", "r²SCAN relaxation in a fixed cell, 2 runs (cell with vacuum): 5 s (32 atoms, 49 k-points, 6 steps) and 6 s (48 atoms, 42 k-points, 8 steps) on one H100 GPU.", "r²SCAN relaxation in a fixed cell (32 atoms, 49 k-points, cell with vacuum, 8 steps): 2.7 min on 4 vCPUs (Intel Xeon 6975P-C).", "r²SCAN single point, 3 runs (cell with vacuum): from 62 s to 94 s (both of those: 48 atoms, 90 k-points) on 16 vCPUs, summing to 3.8 min.", "r²SCAN single point, 4 runs: from 1.7 min (16 atoms, 1,100 k-points) to 4.2 min (32 atoms, 100 k-points, cell with vacuum) on 4 vCPUs, summing to 12 min.", "r²SCAN single point (16 atoms, 1,300 k-points): 3 s on one H100 GPU.", "Together these used 5.3 vCPU-hours and 14 s of an H100.", "These runs were for 5 cuts of its faces together."]}}